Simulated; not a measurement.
{"formula": "NbNi15Al4", "space_group": "P4/mmm", "property": "plasma frequency and Fermi velocity", "method": {"name": "r²SCAN", "program": "The DFT code and BoltzTraP2 26.3.1", "known_error": "In our tests on 28 metals, its plasma frequencies missed the measured ones by 13% in the median and were mostly too high, most of all in the magnets Fe and FeSn, at 1.7 and 2.6 times the measured."}, "notes": ["BoltzTraP2 interpolated the bands from 1520 irreducible k-points. The sums over the Fermi surface are at 300 K, without spin–orbit coupling. The plasma frequency is Drude's, unscreened. All electrons are taken to have one mean free path λ, which isn't calculated. Correlations that make electrons heavier are left out.", "These are the figures of the magnetic order that is given, and can change much with that order."], "caution": "The crystal's structure or ground state is in some doubt; see the notes after the results.", "values": {"plasma_frequency_eV": 2.56, "rms_fermi_velocity_1e5_m_per_s": 2.52, "resistivity_times_mean_free_path_1e-16_ohm_m2": 23.5, "lowest_plasma_frequency_eV": 1.75, "highest_plasma_frequency_eV": 2.88, "resistivity_times_mean_free_path_along_best_axis_1e-16_ohm_m2": 18.2, "resistivity_times_mean_free_path_along_worst_axis_1e-16_ohm_m2": 55.9, "spin_polarisation_of_current_percent": 19}, "structure": {"cell": {"a": 3.56, "c": 17.623}, "sites": [["Nb", "1a", 0, 0, 0], ["Ni", "1c", 0.5, 0.5, 0], ["Ni", "2e", 0, 0.5, 0.5], ["Ni", "2h", 0.5, 0.5, 0.2031], ["Ni", "2h", 0.5, 0.5, 0.4007], ["Ni", "4i", 0, 0.5, 0.1037], ["Ni", "4i", 0, 0.5, 0.3024], ["Al", "2g", 0, 0, 0.205], ["Al", "2g", 0, 0, 0.4011]], "relaxed_in": "r²SCAN", "starting_structure": "a calculated one from the Alexandria database"}, "ground_state": {"method": "r²SCAN", "program": "dft", "energy_above_hull_meV_per_atom": 1, "magnetic_order": "ferromagnetic", "kind_of_order_is_decided_in_this_method": false}, "notes_on_the_results": {"notes": ["The plasma frequency is 2.88 eV in the ab plane and 1.75 along c, with a root mean square of 2.56.", "The resistivity times λ is 18.2 × 10⁻¹⁶ Ω m² in the ab plane and 55.9 along c, with a harmonic mean of 23.5.", "The mean plasma frequency is 1.97 eV for the majority spin and 1.63 eV for the minority spin, which add in squares. In these sums the two spins have 0.08 and 0.36 states per eV and atom, with root-mean-square velocities of 4.48 and 1.78 × 10⁵ m/s. With one relaxation time, the current's spin polarisation is 19%, in favour of the majority spin.", "The remaining notes are on the crystal's structure and ground state.", "The magnetic order is undecided, since the lowest states are too close to rank with confidence. DFT often gives a metal weak moments that the real one lacks, so this one's may not be real."]}, "run_times": {"this_property": ["r²SCAN single point with band energies, 20 runs (20 atoms, 968 k-points, spin-polarised): from 41 s (bands at 110 k-points) to 3.1 min (bands at 253 k-points) on 16 vCPUs, summing to 32 min.", "BoltzTraP2, band interpolation and Boltzmann transport, 5 runs (20 atoms, 35 bands): from 9 s (45 irreducible k-points) to 36 s (1,520 irreducible k-points) on 4 vCPUs (AMD EPYC), summing to 82 s.", "Together these used 8.5 vCPU-hours."]}}